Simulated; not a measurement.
{"formula": "Ta5Nb5Ir2", "space_group": "C2/m", "property": "orbital make-up of the electronic states", "method": {"name": "r²SCAN, with Löwdin's projections of the states", "program": "our DFT code", "known_error": "In our tests on 61 crystals, our DFT code and VASP agreed within 0.05 eV on a centre and 1 point on a share nine times in ten, but another choice of orbitals often changes a share by 10 to 60% of itself, and typically moves a centre by 0.1 eV, or by 0.3 for an early metal's d and 0.7 for a metal's p."}, "notes": ["Our DFT code projects the states on free atoms' orbitals, made orthogonal by Löwdin's method, and our own script averages over energy, so counts and shares are approximate.", "A shell's centre is the mean energy of the middle 80% of its filled states, over all its element's atoms, and its marks are the means around their 10% and 90% points. Its count includes its share of the bonds, so a formally empty shell has one too.", "Energies are from the Fermi level, and states are counted down to −12 eV, or −17 for Ta 5d and Nb 4d. A shell may have gaps between its marks, so its centre is a mean and needn't be a level. Weight in a distant band can pull a mark far out, and the centre too.", "Densities of states are of both spins, and are converged to about 5%, except beside narrow peaks and in dips. Those at the Fermi level are averaged over about 0.1 eV, so beside a steep edge they take in its tail.", "The rest of the states lies in shells that aren't named, such as most elements' outer s, or in no orbital, as between the atoms. Most metals' empty p shells aren't projected on, so their neighbours' counts and shares take in part of that weight.", "These states are calculated without spin–orbit coupling, which would split Ir 5d and Ta 5d."], "structure": {"cell": {"a": 13.839, "b": 4.596, "c": 7.994, "beta": 125.47}, "sites": [["Ta", "2a", 0, 0, 0], ["Ta", "4i", 0.0858, 0, 0.4202], ["Ta", "4i", 0.1662, 0, 0.8371], ["Nb", "2d", 0, 0.5, 0.5], ["Nb", "4i", 0.2499, 0, 0.2566], ["Nb", "4i", 0.4177, 0, 0.0865], ["Ir", "4i", 0.3335, 0, 0.6683]], "relaxed_in": "r²SCAN", "starting_structure": "a calculated one from the Alexandria database"}, "values": {"filled_shells": {"Ta 5d": {"electrons_per_atom": 4.0, "centre_eV": -2.09, "lower_mark_eV": -4.4, "upper_mark_eV": -0.5}, "Nb 4d": {"electrons_per_atom": 4.3, "centre_eV": -2.21, "lower_mark_eV": -4.6, "upper_mark_eV": -0.6}, "Ir 5d": {"electrons_per_atom": 7.8, "centre_eV": -3.76, "lower_mark_eV": -5.0, "upper_mark_eV": -1.7}}, "states_at_the_fermi_level_per_eV_per_atom": 0.5, "mean_states_per_eV_per_atom_in_ranges_from_the_fermi_level": {"−1.5 to 0 eV": 1.08, "−0.3 to 0 eV": 0.6, "0 to 0.3 eV": 0.51, "0 to 1.5 eV": 0.78}, "shares_at_the_fermi_level_percent": {"Ta 5d": 38, "Nb 4d": 36, "Ir 5d": 10, "the rest": 16}, "states_at_the_fermi_level_per_eV_per_atom_of_its_element": {"Ta 5d": 0.45, "Nb 4d": 0.43, "Ir 5d": 0.31}}, "ground_state": {"method": "r²SCAN", "program": "our DFT code", "energy_above_hull_meV_per_atom": 79, "magnetic_order": "none"}, "notes_on_the_results": {"notes": ["Within 1.5 eV of the Fermi level the density of states, per eV and atom and averaged over about 0.1 eV, is highest (1.40) at −1.00 eV. It stays above half of that from −2.53 to −0.28 eV, which reaches beyond those 1.5 eV. Within 1.5 eV of the Fermi level it is lowest (0.49) at +0.10 eV."]}, "run_times": {"this_property": ["Our DFT code, r²SCAN single point with density of states (12 atoms, 9×9×9 k-mesh, 17×17×17 k-mesh for the density of states): 4.0 min on 16 vCPUs (Intel Xeon)."]}}